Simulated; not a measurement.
{"formula": "InI2Br", "space_group": "P1", "property": "electric field gradients and quadrupole couplings", "method": {"name": "r²SCAN+rVV10", "program": "dft", "known_error": "In our tests on 74 crystals, 83 quadrupole couplings of various elements lay typically 10% from the measured ones, and within 25% four times in five, though small ones can be far off."}, "notes": ["The gradients are for atoms at rest. Vzz is the tensor's principal value of largest size. A coupling is the size of eQVzz/h, for the isotope's tabulated quadrupole moment Q (Stone, IAEA, INDC(NDS)-0833, 2021). A site's number counts its element's sites in the structure's order.", "Spin–orbit coupling is left out, which can move the gradients at and beside In and I. In our tests it moved some heavy elements' by next to nothing, and Bi's in Bi₂Se₃ by over half.", "The remaining notes are on the crystal's structure and ground state.", "The gap of a halide in r²SCAN+rVV10 is typically 25 to 35% too narrow, by our tests.", "With spin–orbit coupling a gap in r²SCAN+rVV10 is usually too narrow, so it needn't be nearer the real one than the gap without."], "values": {"sites": {"In1": {"Vzz_1e21_V_per_m2": -1.57, "asymmetry": 0.2, "isotope": "115In", "quadrupole_coupling_size_MHz": 29.3, "highest_NQR_line_MHz": 4.87}, "In2": {"Vzz_1e21_V_per_m2": -1.28, "asymmetry": 0.75, "isotope": "115In", "quadrupole_coupling_size_MHz": 23.8, "highest_NQR_line_MHz": 3.79}, "I1": {"Vzz_1e21_V_per_m2": -43.8, "asymmetry": 0.34, "isotope": "127I", "quadrupole_coupling_size_MHz": 728, "highest_NQR_line_MHz": 214}, "I2": {"Vzz_1e21_V_per_m2": -44.5, "asymmetry": 0.36, "isotope": "127I", "quadrupole_coupling_size_MHz": 740, "highest_NQR_line_MHz": 217}, "I3": {"Vzz_1e21_V_per_m2": -43.3, "asymmetry": 0.21, "isotope": "127I", "quadrupole_coupling_size_MHz": 720, "highest_NQR_line_MHz": 214}, "I4": {"Vzz_1e21_V_per_m2": -44.0, "asymmetry": 0.22, "isotope": "127I", "quadrupole_coupling_size_MHz": 732, "highest_NQR_line_MHz": 218}, "Br1": {"Vzz_1e21_V_per_m2": -26.7, "asymmetry": 0.51, "Vzz_axis": "at 90° to its shortest bond (to In)", "isotope": "79Br", "quadrupole_coupling_size_MHz": 200, "highest_NQR_line_MHz": 104}, "Br2": {"Vzz_1e21_V_per_m2": -26.9, "asymmetry": 0.52, "Vzz_axis": "at 90° to its shortest bond (to In)", "isotope": "79Br", "quadrupole_coupling_size_MHz": 201, "highest_NQR_line_MHz": 105}}}, "structure": {"cell": {"a": 7.039, "b": 7.13, "c": 7.801, "alpha": 90.75, "beta": 115.87, "gamma": 119.44}, "sites": [["In", "1a", 0, 0, 0], ["In", "1a", 0.3375, 0.672, 0.0024], ["I", "1a", 0.1727, 0.2543, 0.752], ["I", "1a", 0.1819, 0.4188, 0.2574], ["I", "1a", 0.5007, 0.9197, 0.75], ["I", "1a", 0.8394, 0.5889, 0.7479], ["Br", "1a", 0.4522, 0.0467, 0.2334], ["Br", "1a", 0.8189, 0.7771, 0.2317]], "relaxed_in": "r²SCAN+rVV10", "starting_structure": "a calculated one from the Materials Project"}, "ground_state": {"method": "r²SCAN+rVV10", "program": "dft", "energy_above_hull_meV_per_atom": 8, "magnetic_order": "none"}, "notes_on_the_results": {"notes": ["By Löwdin's projections, Br1's p orbital along the axis of Vzz holds 1.94 electrons, and the two across it 1.69 each on average; Br2's p orbital along the axis of Vzz holds 1.94 electrons, and the two across it 1.69 each on average. These counts move charge from anions to cations, so they compare only between sites with like neighbours, and to about 0.03 electron. In our tests such counts followed large changes of a gradient, but not always those of about 10%."]}, "run_times": {"this_property": ["r²SCAN+rVV10 single point with electric field gradients (8 atoms, 168 k-points): 28 s on 16 vCPUs (Intel Xeon).", "r²SCAN+rVV10 single point (8 atoms, 168 k-points): 38 s on 16 vCPUs (Intel Xeon).", "Together these used 18 vCPU-minutes."]}}